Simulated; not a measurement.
{"formula": "CaIrO3", "space_group": "Cmcm", "property": "core-level shift in X-ray photoemission", "of": {"line": "O 1s", "reference": "IrO₂, in space group 136"}, "method": {"name": "r²SCAN without spin–orbit coupling, with a core electron lifted to the Fermi level on one atom in a supercell of 100 atoms, and the valence electrons relaxed (ΔSCF). Our own script subtracts the reference crystal's result", "program": "VASP 6.6.1 (and our DFT code for the ground state's spin–orbit coupling)", "known_error": "Our only tests on magnets were ten lines of Fe, Co, Ni, NiO, Co₃Sn₂S₂, CuBi₂O₄ and VN (to which r²SCAN gives moments), of which divalent Cu's lay 1.5 eV below the measured one, and the others from 0.7 below to 0.4 above, while in ionic oxides without moments most lines were about 1 eV too high."}, "notes": ["The spins were started in the crystal's antiferromagnetic order. The reference, IrO₂, is calculated with no moments allowed, so any shift includes what the moments themselves do.", "The sites of O are numbered as the structure lists them, and a value without a site is the mean over its atoms.", "A positive shift is a higher binding energy than the reference's. The initial-state part is from the level's depth in the ground state, and the screening part is positive where the hole is screened less well than in the reference. Satellites, vibrations and surfaces are left out.", "The level's depth is from the crystal's own cell, and the screening part from two runs of the supercell with the same settings, with the hole and without. There the hole's atom is a species of its own, and the others may have softer PAW files.", "The reference was calculated at its measured structure.", "The remaining notes are on the crystal's structure and ground state.", "Without a U, r²SCAN can turn an insulating oxide or halide with moments into a metal.", "The magnetic orders were compared without spin–orbit coupling, which is strong on Ir, and can change which is lowest.", "r²SCAN can give a metal moments that are too large, or that the real one lacks, and can choose the wrong order."], "caution": "Some of these results are doubtful; see the notes after them.", "structure": {"cell": {"a": 3.17, "b": 9.778, "c": 7.288}, "sites": [["Ca", "4c", 0, 0.2483, 0.25], ["Ir", "4a", 0, 0, 0], ["O", "4c", 0, 0.9217, 0.25], ["O", "8f", 0, 0.3745, 0.5506]], "relaxed_in": "r²SCAN", "starting_structure": "a measured one from the Crystallography Open Database"}, "values": {"binding_energy_from_the_fermi_level_eV": 529.22, "binding_energy_shift_eV": -0.78, "initial_state_part_eV": -1.04, "screening_part_eV": 0.27, "binding_energy_from_the_fermi_level_by_site_eV": {"O1": 529.33, "O2": 529.17}, "binding_energy_shift_by_site_eV": {"O1": -0.67, "O2": -0.83}, "initial_state_part_by_site_eV": {"O1": -0.95, "O2": -1.09}, "screening_part_by_site_eV": {"O1": 0.28, "O2": 0.26}, "counted_from": "the Fermi level", "reference_counted_from": "the Fermi level"}, "ground_state": {"method": "r²SCAN", "program": "Our DFT code, and our DFT code for spin–orbit coupling, in r²SCAN's locally collinear form", "energy_above_hull_meV_per_atom": 0, "magnetic_order": "antiferromagnetic", "kind_of_order_is_decided_in_this_method": false}, "notes_on_the_results": {"notes": ["A magnetic oxide or halide that has no gap here may be a false metal, whose orbitals can rearrange throughout the supercell once the hole lowers the symmetry, and so make the hole too cheap. A cell of 40 atoms gives the same cost within 0.1 eV, which shows no sign of such a rearrangement. It doesn't tell whether the real crystal has a gap.", "The remaining notes are on the crystal's structure and ground state.", "Learned potentials relaxed some other structures of this formula and put them higher, and DFT didn't calculate them, so one may still be lower.", "The magnetic order is undecided, since the lowest states are too close to rank with confidence.", "With the coupling, single spins ended up to 23° from their starting order and axis, so its changes include that.", "With spin–orbit coupling, Ir's spin density can point many ways within each atom, and r²SCAN has no unique form for that. The run with it takes the locally collinear form, which follows the spin's direction at each point. The gap and Ir's spin can depend strongly on that choice, and on the code. The projected form, which is our DFT code's default and takes only the spin along one axis, tends to give narrower gaps, and the multicollinear form wider ones. None is known to be the most accurate."]}, "run_times": {"this_property": ["VASP, r²SCAN ground state with its core levels, 2 runs: 61 s (6 atoms, 1,408 k-points) and 17 min (20 atoms, 480 k-points, spin-polarised) on 16 vCPUs.", "VASP, r²SCAN ΔSCF core-level binding energy from a ground state and a core-hole run, 5 runs: from 15 min (48 atoms, 75 k-points) to 52 min (100 atoms, 24 k-points, spin-polarised) on 16 vCPUs, summing to 2.5 h.", "Together these used 45 vCPU-hours.", "Its runs, timed or not, include those on its reference."]}}